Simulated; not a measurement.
{"formula": "As2S3", "space_group": "C2/m", "property": "Seebeck coefficient against doping and temperature", "of": {"carriers": "holes"}, "method": {"name": "Boltzmann equation at a constant relaxation time, on r²SCAN's bands with spin–orbit coupling and without rVV10", "program": "The DFT code and BoltzTraP2 26.3.1", "known_error": "In our tests on 18 doped crystals with gaps under 1 eV in r²SCAN, it missed 76 measured coefficients by 24 μV/K in the median, and nine in ten by under 100. Our checks add no k-points between the lines that a note describes, so a value can occasionally be off by several times what they show, above all where many bands cross near an edge, as in a supercell."}, "notes": ["Each mass is that of one parabolic band with as many holes and the same conductivity or Seebeck coefficient. Those are of the holes alone, and count the undoped crystal's own among them.", "The values without an axis are for grains of all orientations side by side. In so low a symmetry the axes are the conductivity's principal ones, which are found anew at each doping and temperature.", "While one sign of carrier conducts, the coefficient depends on how the relaxation time changes with energy, and not on its length. The second set of values has scattering in proportion to the density of states, which in doped crystals missed measurements by more, nearly always falling short, and sometimes had the wrong sign.", "The highest power factor is sought among the dopings of 10¹⁷ to 10²¹ per cm³ that give the coefficient the carriers' own sign, and leave the Fermi level within 0.5 eV of the gap.", "Doping only moves the Fermi level in the static crystal's bands, which is crude at 10²¹ per cm³. Phonon drag and polarons are left out, and whether the crystal can be so doped or so heated isn't calculated."], "caution": "Some of these results are doubtful; see the notes after them.", "values": {"net_doping_per_cm3": [1e+18, 1e+19, 1e+20, 1e+21], "seebeck_coefficient_microvolt_per_K": {"300 K": [602, 405, 219, 72], "600 K": [697, 500, 304, 122], "900 K": [99, 527, 350, 160]}, "seebeck_coefficient_with_scattering_by_density_of_states_microvolt_per_K": {"300 K": [513, 317, 138, 34], "600 K": [624, 429, 236, 78], "900 K": [-267, 441, 296, 122]}, "seebeck_coefficient_by_axis_microvolt_per_K": {"best conducting": {"300 K": [601, 404, 218, 70], "600 K": [695, 498, 303, 122], "900 K": [1, 522, 351, 163]}, "second": {"300 K": [608, 412, 228, 76], "600 K": [699, 502, 305, 116], "900 K": [338, 530, 342, 148]}, "third": {"300 K": [595, 399, 215, 78], "600 K": [701, 503, 308, 130], "900 K": [468, 545, 354, 164]}}, "conductivity_over_relaxation_time_1e18_per_ohm_m_s": {"300 K": [0.039, 0.38, 3.6, 26], "600 K": [0.027, 0.27, 2.7, 21], "900 K": [0.051, 0.22, 2.1, 18]}, "conductivity_over_relaxation_time_by_axis_1e18_per_ohm_m_s": {"best conducting": {"300 K": [0.077, 0.77, 7.3, 51], "600 K": [0.054, 0.54, 5.3, 41], "900 K": [0.12, 0.43, 4.2, 35]}, "second": {"300 K": [0.022, 0.22, 2.1, 17], "600 K": [0.017, 0.16, 1.6, 13], "900 K": [0.024, 0.13, 1.2, 11]}, "third": {"300 K": [0.016, 0.16, 1.5, 11], "600 K": [0.011, 0.11, 1.1, 9.0], "900 K": [0.015, 0.092, 0.9, 7.8]}}, "undoped_seebeck_coefficient_microvolt_per_K": {"600 K": -330, "900 K": -287}, "undoped_seebeck_coefficient_with_scattering_by_density_of_states_microvolt_per_K": {"600 K": -616, "900 K": -510}, "undoped_seebeck_coefficient_by_axis_microvolt_per_K": {"best conducting": {"600 K": -447, "900 K": -362}, "second": {"600 K": 81, "900 K": -42}, "third": {"600 K": 207, "900 K": 155}}, "undoped_conductivity_over_relaxation_time_1e18_per_ohm_m_s": {"600 K": 0.0014, "900 K": 0.057}, "undoped_conductivity_over_relaxation_time_by_axis_1e18_per_ohm_m_s": {"best conducting": {"600 K": 0.0032, "900 K": 0.14}, "second": {"600 K": 0.0005, "900 K": 0.021}, "third": {"600 K": 0.00032, "900 K": 0.012}}, "undoped_carriers_of_each_sign_per_cm3": {"600 K": 1.6e+16, "900 K": 7.4e+17}, "fermi_level_below_the_valence_band_top_eV": {"300 K": [-0.11, -0.05, 0.02, 0.12], "600 K": [-0.29, -0.17, -0.05, 0.1], "900 K": [-0.48, -0.32, -0.14, 0.06]}, "conductivity_mass_in_electron_masses": {"300 K": [0.73, 0.74, 0.78, 1.1], "600 K": [1.0, 1.0, 1.1, 1.3], "900 K": [1.3, 1.3, 1.3, 1.6]}, "seebeck_mass_in_electron_masses": {"300 K": [2.3, 2.3, 2.4, 2.5], "600 K": [2.4, 2.4, 2.4, 2.3], "900 K": [2.3, 2.3, 2.3, 2.2]}, "highest_power_factor_over_relaxation_time_1e10_W_per_m_K2_s": {"300 K": 21, "600 K": 36, "900 K": 47}, "doping_at_that_power_factor_per_cm3": {"300 K": 3e+20, "600 K": 5e+20, "900 K": 8e+20}, "seebeck_coefficient_at_that_power_factor_microvolt_per_K": {"300 K": 144, "600 K": 177, "900 K": 181}, "gap_of_these_bands_eV": 0.98}, "structure": {"cell": {"a": 13.394, "b": 3.557, "c": 9.2, "beta": 95.42}, "sites": [["As", "4i", 0.1124, 0, 0.4292], ["As", "4i", 0.2965, 0, 0.8665], ["S", "4i", 0.139, 0, 0.9547], ["S", "4i", 0.2621, 0, 0.3308], ["S", "4i", 0.468, 0, 0.7059]], "relaxed_in": "r²SCAN+rVV10", "starting_structure": "a calculated one from the Open Quantum Materials Database"}, "ground_state": {"method": "r²SCAN+rVV10", "program": "dft", "energy_above_hull_meV_per_atom": 61, "magnetic_order": "none"}, "notes_on_the_results": {"notes": ["The undoped crystal's own electrons and holes change the coefficient by 10 μV/K or more up to 10¹⁹ per cm³ at 900 K, and the second set's often at heavier doping and lower temperature too. Those values hang on the gap, and on giving electrons and holes the same relaxation time. r²SCAN usually makes a gap too narrow.", "The bands have a gap of 0.98 eV, against a gap of 0.98 eV without spin–orbit coupling.", "Within 0.3 eV of their top, the valence bands have maxima at a point near k = (0.01, 0.23, −0.5) (2 valleys), at a point near k = (0, 0.13, 0) (2 valleys, 0.01 eV lower) and at a point near k = (0, 0.11, 0) (2 valleys, 0.26 eV lower). Here k is in the reciprocal axes of the conventional cell. Valleys with a barrier of under 15 meV between them count as one. Where two bands cross, the interpolation can make the crossing look like a valley.", "The sums count the calculated bands' states within 1.2 eV of the band edges, with BoltzTraP2's limit on the Fermi function's argument (fd._FD_XMAX) set to 60. For the second set, our script finds the mean squared velocity at each energy in bins of 0.005 meV, on up to eight randomly shifted k-meshes.", "BoltzTraP2 interpolated the bands from 2,320 k-points that symmetry leaves distinct, and misses further points near the edges by about 1 meV. The crystal's lattice planes lie up to 9.2 Å apart, so each k-point near a band edge was put on a line of 16 across the zone, at right angles to those planes. As a check, the sums were repeated with lines of half as many, and with a Fourier series that is smoother from one line to the next, each time with other random shifts. That changes the given tables of Seebeck coefficients and conductivities by 3% or less, with a coefficient's size taken as at least 86 μV/K and at most 500.", "The undoped values hang on the gap, and the coefficient above all on the assumption that electrons and holes have the same relaxation time. At 600 K they hold only for a perfect crystal, since a real one's defects can outnumber so few carriers. At 300 K so few carriers cross the gap that they aren't given.", "The remaining notes are on the crystal's structure and ground state.", "The crystal lies 61 meV per atom above another structure of this formula, a measured one (COD 9008211) in space group P2_1/c, whose strongest bonds, judged by their lengths, form layers.", "At its size, the gap in r²SCAN+rVV10 is typically 20 to 40% too narrow, by our tests, and can be under half the real one."]}, "run_times": {"this_property": ["r²SCAN single point, 2 runs (10 atoms): 12 s (60 k-points) and 24 s (180 k-points) on 4 vCPUs (AMD EPYC).", "r²SCAN single point with band energies (10 atoms, 60 k-points, bands at 89 k-points): 7 s on 16 vCPUs (AMD EPYC).", "r²SCAN single point with band energies, 2 runs (10 atoms, 60 k-points): 11 s (bands at 48 k-points) and 14 s (bands at 73 k-points) on 4 vCPUs (AMD EPYC).", "r²SCAN+SOC single point with band energies, 4 runs (10 atoms, 60 k-points): from 18 s (bands at 56 k-points) to 47 s (bands at 244 k-points) on 16 vCPUs (AMD EPYC), summing to 1.9 min.", "r²SCAN+SOC single point with band energies, 7 runs (10 atoms, 60 k-points): from 62 s (bands at 247 k-points) to 6.4 min (bands at 246 k-points) on 16 vCPUs (Intel Xeon), summing to 17 min.", "BoltzTraP2, band interpolation and Boltzmann transport (10 atoms, 9 bands, 2,320 irreducible k-points): 1.7 min on 16 vCPUs (Intel Xeon).", "BoltzTraP2, band interpolation and Boltzmann transport, 2 runs (10 atoms, 9 bands): 60 s (2,320 irreducible k-points) and 63 s (1,412 irreducible k-points) on 4 vCPUs (AMD EPYC).", "BoltzTraP2, band interpolation and search for valleys (10 atoms, 9 bands, 600 irreducible k-points): 22 s on 4 vCPUs (Intel Xeon).", "Together these used 5.6 vCPU-hours."]}}